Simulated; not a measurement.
{"formula": "Ca3AlSb3", "space_group": "Pnma", "property": "large polarons", "method": {"name": "r²SCAN+rVV10, by Fröhlich's model and Feynman's solution of it, from the band masses, the Born charges and the vibrations at Γ, with the response to a field in r²SCAN", "program": "dft", "known_error": "In our tests on six simple semiconductors and halides, the electrons' coupling lay within 20% of the value that follows from measurements in five (listed by Devreese, arXiv:cond-mat/0004497) and was half of it in CuCl (whose measured phonon we took from memory), and holes, edges of d or f bands and compounds of Pb, Bi or Po weren't tested."}, "notes": ["Spin–orbit coupling is left out. Where an edge is made of the levels of Sb, other than s levels, it can change that carrier's mass severalfold, and the other values change with the mass.", "Masses are in electron masses, at the polar phonons' energy from each band edge, and α is the Fröhlich coupling. The model leaves out short-range forces, which can trap a carrier whatever its α.", "The remaining notes are on the crystal's structure and ground state.", "Without spin–orbit coupling, a narrow gap in r²SCAN+rVV10 of a compound of Sb, Te, Hg or Tl can be too wide as well as too narrow.", "With spin–orbit coupling a gap in r²SCAN+rVV10 is usually too narrow, so it needn't be nearer the real one than the gap without."], "caution": "Some of these results are doubtful; see the notes after them.", "structure": {"cell": {"a": 12.851, "b": 4.486, "c": 14.225}, "sites": [["Ca", "4c", 0.0597, 0.25, 0.111], ["Ca", "4c", 0.2723, 0.25, 0.2797], ["Ca", "4c", 0.3492, 0.25, 0.9956], ["Al", "4c", 0.0667, 0.25, 0.7029], ["Sb", "4c", 0.0402, 0.25, 0.3509], ["Sb", "4c", 0.1128, 0.25, 0.8898], ["Sb", "4c", 0.2556, 0.25, 0.6194]], "relaxed_in": "r²SCAN+rVV10", "starting_structure": "a calculated one from the Materials Project"}, "values": {"electron_frohlich_coupling": 0.604, "electron_polaron_binding_meV": 15, "electron_polaron_mass_m_e": 0.36, "hole_frohlich_coupling": 0.569, "hole_polaron_binding_meV": 14, "hole_polaron_mass_m_e": 0.45, "mean_longitudinal_polar_phonon_meV": 25}, "ground_state": {"method": "r²SCAN+rVV10", "program": "dft", "energy_above_hull_meV_per_atom": 0, "magnetic_order": "none"}, "notes_on_the_results": {"notes": ["ε∞ is 10.27 and ε₀ is 17.1, and 1/ε∞ − 1/ε₀, as a mean over directions, is 0.0388. The longitudinal polar modes that screen most lie between 19 and 34 meV.", "Electrons, at Γ: the conductivity mass is 0.32, and α uses ⟨√m⟩² = 0.43. Summed over the polar modes, α is 0.60, and with a mean phonon of 25 meV the length √(ħ/2mω) is 18.9 Å. The polaron is bound by 15.2 meV, and its mass is 0.36. With the band's anisotropy, the coupling is taken to add to the polaron's mass as α = 0.80 would in a round band. By direction and band, the masses run from about 0.14 to 1.6 or more, so one mass stands for them only roughly.", "Holes, at Γ: the conductivity mass is 0.40, and α uses ⟨√m⟩² = 0.39, over 2 bands. Summed over the polar modes, α is 0.57, and with a mean phonon of 25 meV the length √(ħ/2mω) is 19.7 Å. The polaron is bound by 14.5 meV, and its mass is 0.45. By direction and band, the masses run from about 0.13 to 0.98 or more, so one mass stands for them only roughly.", "With so narrow a calculated gap, ε∞ and a light band's mass can be far off, and the polarons' values with them.", "The remaining notes are on the crystal's structure and ground state.", "The ground state's band edges weren't searched for again with spin–orbit coupling, so its gap with that may be too wide."]}, "run_times": {"this_property": ["r²SCAN+rVV10 finite-difference Γ-point phonons with their ground state (28 atoms, 60 k-points): 12 min on 16 vCPUs (AMD EPYC).", "r²SCAN DFPT permittivity and Born charges with their ground state (28 atoms, 60 k-points, further k-points of its own for the field's response): 2.8 min on 16 vCPUs (Intel Xeon 6975P-C).", "r²SCAN+rVV10 single point with band energies (28 atoms, 32 k-points, bands at 56 k-points): 2.0 min on 16 vCPUs (Intel Xeon).", "Together these used 4.5 vCPU-hours."]}}